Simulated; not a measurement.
{"reaction": "In(SiMe3)3 → In(SiMe3)2 + SiMe3", "what": "Loss of SiMe3 from tris(trimethylsilyl)indium as a radical, in the gas", "ligands": {"SiMe3": "trimethylsilyl"}, "about": "Each species is calculated as one uncharged molecule in vacuum, in its lowest form found, whatever its form in a real solid, liquid or vapour. Molecules are chosen to fill series, and some have never been made.", "series": ["Loss of SiMe3 from M(SiMe3)3 as a radical, in the gas", "Loss of X from InX3 as a radical, in the gas", "Loss of SiMe3 from In(SiMe3)Z2 as a radical, in the gas"], "method": {"program": "The DFT code, in Gaussian basis sets, with all electrons and scalar relativity (X2C).", "structures": "Shapes, conformers and spins were searched with the learned potential OrbMol-v2. The lowest few of each spin were then relaxed in PBE0-D3(BJ), which also gave the harmonic vibrations. That used x2c-TZVPPall on C and H, and the energies' basis on other atoms.", "energies": "Single points on those structures, each with a search for lower electronic states, in x2c-TZVPPall (quadruple zeta from K on) with added diffuse functions, and with no counterpoise correction. Open shells are unrestricted, and so is a singlet where that lowers it. Each species has the spin that is lowest in ωB97M-V, which is the main method. ωB97M(2) is a double hybrid.", "CCSD(T)": "On restricted Hartree–Fock orbitals, in x2c-TZVPPall, plus MP2's change on going to x2c-QZVPPall with added diffuse functions. Hf to Hg instead have cc-pwCVTZ-PP and cc-pwCVQZ-PP, with core potentials. The valence is correlated, with any shells just under it, and the rest is frozen. It isn't extrapolated to a complete basis.", "thermal_terms": "An ideal gas at 1 bar, of rigid rotors with PBE0-D3(BJ)'s unscaled harmonic vibrations. The entropy of modes under about 100 cm⁻¹ is damped by Grimme's formula. Only one conformer counts, so entropies and free energies of floppy molecules are rough. All the methods share these terms, and the spin–orbit shift.", "charges_and_bond_orders": "Intrinsic charges and spin populations come from the DFT code's own form of intrinsic atomic orbitals, and bond orders are Wiberg–Mayer indices in similar orbitals.", "spin_orbit_coupling": "Its shift is that of self-consistent two-component PBE0, in a triple-zeta basis with spin–orbit core potentials on heavy atoms. A light degenerate radical has its first-order lowering instead, and a free F, Cl or Br atom has its hydride's shift plus that lowering (an atom's from the DFT code's built-in PBE atom)."}, "check_against_measurements": "This reaction counts as unchecked, as the check had too few cases like it. On 36 measured main-group bond enthalpies (nearly all to H, halogens or alkyls, and none of them to Ga or In), ωB97M-V is off by a mean of 10 kJ/mol (3.1%), and passes the marks that were set beforehand.", "check_of_the_search": "Of 139 random reactions that were searched again, with 2.5 times the effort and other random starts, 0 of 263 species and 2 of 32 saddles came out over 4 kJ/mol lower. The largest fall in a barrier was 41 kJ/mol (13%). The reaction enthalpies moved by a mean of 0.1 kJ/mol (0.04%). That leaves out 1 whose repeat hadn't ended.", "products_less_reactants": {"enthalpy_at_298_K_kJ_per_mol": {"ωB97M-V": 259.1, "PBE0-D3(BJ)": 242.2, "r²SCAN-D4": 228.6, "ωB97M(2)": 257.0, "CCSD(T)": 253.6}, "agreement": "The 5 values agree on its sign. They span 30 kJ/mol, or 12% of ωB97M-V's.", "its_parts_kJ_per_mol": {"ωB97M-V electronic energy": 265.5, "spin–orbit shift": -0.2, "PBE0-D3(BJ) zero-point energy": -5.1, "heating to 298 K": -1.1}, "PBE0-D3(BJ)_entropy_at_298_K_J_per_mol_K": 182, "ωB97M-V_Gibbs_energy_at_1_bar_kJ_per_mol": {"298 K": 205, "500 K": 165, "700 K": 127}, "D3(BJ)_dispersion's_part_of_PBE0's_value_kJ_per_mol": 16.6}, "the_broken_bond_in_PBE0-D3(BJ)": {"ligand": "SiMe3", "distances_Å": {"In–Si": 2.6}, "bond_order": 0.91, "relaxed_force_constant_N_per_m": 109, "ligand's_intrinsic_charge_e": -0.03, "ligand's_Bader_charge_e": -0.12, "electronic_energy_to_part_the_unrelaxed_fragments_kJ_per_mol": 251, "their_relaxation_afterwards_kJ_per_mol": {"the rest": -1, "the ligand": -2}}, "ceilings_on_the_rate": {"method": "A rough ceiling, as no path was searched: the equilibrium constant, times the rate at which the two products would rejoin if every collision of hard spheres 5 Å across did so, and at most kT/h. A barrier to rejoining, a change of spin or the need to line up makes the real rate lower, perhaps by powers of ten. It's the forward rate alone, in the high-pressure limit, so a small molecule at a reactor's pressure can be far slower, and a surface far faster. The rates aren't checked against measurements, and an error of 10 kJ/mol changes one 8-fold at 300 °C. The methods share their entropies, whose error can be tenfold too, and isn't in the spread.", "200 °C": {"log10_of_the_rate_per_s": {"ωB97M-V": -9.1, "PBE0-D3(BJ)": -7.3, "r²SCAN-D4": -5.8, "ωB97M(2)": -8.9, "CCSD(T)": -8.5}, "spread_across_methods_in_powers_of_ten": 3.4, "in_ωB97M-V": {"set_by": "the products' parting", "ΔH_kJ_per_mol": 257, "log10_of_the_prefactor_of_exp(−ΔH/RT)_per_s": 19.2}}, "300 °C": {"log10_of_the_rate_per_s": {"ωB97M-V": -4.1, "PBE0-D3(BJ)": -2.6, "r²SCAN-D4": -1.3, "ωB97M(2)": -3.9, "CCSD(T)": -3.6}, "spread_across_methods_in_powers_of_ten": 2.8, "in_ωB97M-V": {"set_by": "the products' parting", "ΔH_kJ_per_mol": 255, "log10_of_the_prefactor_of_exp(−ΔH/RT)_per_s": 19.1}}, "400 °C": {"log10_of_the_rate_per_s": {"ωB97M-V": -0.6, "PBE0-D3(BJ)": 0.7, "r²SCAN-D4": 1.8, "ωB97M(2)": -0.4, "CCSD(T)": -0.2}, "spread_across_methods_in_powers_of_ten": 2.4, "in_ωB97M-V": {"set_by": "the products' parting", "ΔH_kJ_per_mol": 253, "log10_of_the_prefactor_of_exp(−ΔH/RT)_per_s": 19.1}}}, "species": [{"species": "In(SiMe3)3", "name": "tris(trimethylsilyl)indium", "formula": "C9H27InSi3", "spin": "singlet", "starts_relaxed": {"by the learned potential": 32, "by DFT, until clearly higher": 2}, "in_PBE0-D3(BJ)": {"bonds_to_the_centre": [{"ligand": "SiMe3", "count": 3, "distances_Å": {"In–Si": 2.6}, "bond_order": 0.91, "relaxed_force_constant_N_per_m": 109, "ligand's_intrinsic_charge_e": -0.03}], "angles_degrees": {"Si–In–Si": [118, 120, 122]}, "centre's_charge_e": {"intrinsic": 0.1, "Bader": 0.34}, "dipole_moment_D": 0.06, "highest_filled_level_eV": -5.82, "orbital_gap_eV": 3.86, "zero_point_energy_kJ_per_mol": 874.3, "entropy_at_298_K_J_per_mol_K": 746, "strongest_harmonic_infrared_bands_[cm⁻¹,km/mol]": [[848, 548], [855, 422], [1264, 148], [3033, 142], [3114, 130]], "atoms_Å": "In 0.000 0.000 0.000; C 0.435 -3.005 2.111; Si 0.565 -1.129 2.272; C -0.581 -0.579 3.664; C 2.337 -0.713 2.772; H 0.699 -3.489 3.057; H 1.111 -3.382 1.341; H -0.578 -3.317 1.849; H -0.314 -1.065 4.607; H -1.621 -0.830 3.439; H -0.527 0.501 3.815; H 3.049 -1.038 2.010; H 2.472 0.361 2.918; H 2.596 -1.212 3.711; C 1.354 0.574 -3.448; Si 1.388 -0.718 -2.076; C 3.187 -1.045 -1.614; C 0.668 -2.322 -2.765; H 1.925 0.233 -4.317; H 0.330 0.773 -3.772; H 1.785 1.520 -3.114; H 3.261 -1.824 -0.852; H 3.669 -0.148 -1.219; H 3.757 -1.373 -2.489; H 1.247 -2.655 -3.632; H -0.368 -2.191 -3.087; H 0.689 -3.121 -2.021; C -1.332 3.354 0.706; Si -1.900 1.765 -0.140; C -2.370 2.183 -1.917; C -3.444 1.154 0.754; H -2.127 4.105 0.673; H -1.080 3.178 1.754; H -0.453 3.779 0.216; H -3.161 2.938 -1.944; H -1.511 2.572 -2.468; H -2.732 1.300 -2.449; H -3.838 0.243 0.298; H -3.228 0.936 1.803; H -4.232 1.912 0.722"}}, {"species": "In(SiMe3)2", "name": "bis(trimethylsilyl)indium", "formula": "C6H18InSi2", "spin": "doublet", "⟨S²⟩_in_ωB97M-V": 0.753, "starts_relaxed": {"by the learned potential": 32, "by DFT, until clearly higher": 3}, "in_PBE0-D3(BJ)": {"bonds_to_the_centre": [{"ligand": "SiMe3", "count": 2, "distances_Å": {"In–Si": 2.635}, "bond_order": 0.91, "relaxed_force_constant_N_per_m": 93, "ligand's_intrinsic_charge_e": -0.02}], "angles_degrees": {"Si–In–Si": [121]}, "centre's_charge_e": {"intrinsic": 0.04, "Bader": 0.19}, "centre's_intrinsic_spin_population": 0.79, "dipole_moment_D": 0.7, "highest_filled_level_eV": -4.46, "orbital_gap_eV": 2.44, "zero_point_energy_kJ_per_mol": 581.7, "entropy_at_298_K_J_per_mol_K": 592, "strongest_harmonic_infrared_bands_[cm⁻¹,km/mol]": [[838, 490], [854, 192], [868, 82], [1263, 111], [3033, 95]], "atoms_Å": "In 0.000 0.000 0.000; C 1.227 0.497 -3.487; Si 1.837 0.768 -1.726; C 2.273 2.592 -1.524; C 3.403 -0.249 -1.470; H 1.996 0.796 -4.206; H 0.329 1.084 -3.695; H 0.987 -0.554 -3.664; H 2.659 2.798 -0.523; H 1.399 3.228 -1.680; H 3.039 2.889 -2.248; H 3.815 -0.106 -0.468; H 4.169 0.050 -2.192; H 3.209 -1.315 -1.605; C 0.594 1.904 3.120; Si -0.828 1.607 1.916; C -2.290 0.916 2.876; C -1.330 3.265 1.169; H 0.923 0.974 3.590; H 0.277 2.585 3.916; H 1.454 2.351 2.619; H -2.597 1.612 3.662; H -3.147 0.746 2.221; H -2.037 -0.037 3.345; H -0.495 3.728 0.639; H -1.655 3.953 1.956; H -2.156 3.154 0.463"}}, {"species": "SiMe3", "name": "trimethylsilyl radical", "formula": "C3H9Si", "smiles": "C[Si](C)C", "spin": "doublet", "⟨S²⟩_in_ωB97M-V": 0.751}], "run_times": ["search over shapes, conformers and spins, with the learned potential OrbMol-v2, 3 runs (13 to 40 atoms): 19 to 157 s each on 4 vCPUs (AMD EPYC).", "PBE0-D3(BJ) relaxations and vibrations, in the DFT code, 2 runs (27 to 40 atoms): 553 to 768 s each on 16 vCPUs (AMD EPYC).", "single points in four functionals, with PBE0's charges and bond orders, in the DFT code, 2 runs (27 to 40 atoms): 208 to 226 s each on 16 vCPUs (AMD EPYC).", "PBE0-D3(BJ) relaxations and vibrations, in the DFT code (13 atoms): 36 s on 4 vCPUs (AMD EPYC).", "single points in four functionals, with PBE0's charges and bond orders, in the DFT code (13 atoms): 38 s on 4 vCPUs (AMD EPYC).", "PBE0 single points without and with spin–orbit coupling, in the DFT code (40 atoms): 48 s on 16 vCPUs (AMD EPYC).", "CCSD(T) in a triple-zeta basis, and MP2 in a quadruple-zeta one, in the DFT code (40 atoms): 85 s on one H200.", "PBE0 single points without and with spin–orbit coupling, in the DFT code (27 atoms): 259 s on 8 vCPUs (AMD EPYC).", "CCSD(T) in a triple-zeta basis, and MP2 in a quadruple-zeta one, in the DFT code (27 atoms): 95 s on one H100.", "PBE0 single points without and with spin–orbit coupling, in the DFT code (13 atoms): 22 s on 4 vCPUs (AMD EPYC).", "CCSD(T) in a triple-zeta basis, and MP2 in a quadruple-zeta one, in the DFT code (13 atoms): 49 s on 16 vCPUs (AMD EPYC).", "PBE0-D3(BJ) single points of the two unrelaxed fragments, in the DFT code (27 atoms): 16 s on 16 vCPUs (AMD EPYC)."]}